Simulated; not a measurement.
{"formula": "BaZn3", "space_group": "Pmmn", "property": "relaxed structure and formation energy", "method": {"name": "r²SCAN", "program": "dft", "known_error": "On alloys and other crystals with few anions or none in our tests, it missed measured formation enthalpies by 0.05 eV per atom and volumes by 1.5% on average. Its competing phases and elements may have used one too. Put on one zero, their energies agreed within 0.13 meV per atom in nine of ten, but about one magnetic run in fifty ended in another state."}, "notes": ["The hull is built from a list of measured and predicted phases of these elements, in the same method. Most of those were relaxed by a learned potential and then loosely by DFT, which in a few left the potential's cell as it was.", "The states at the Fermi level are averaged over about 0.1 eV.", "A label such as Zn1 counts that element's sites, in the structure's order.", "The formation energy is relative to bcc Ba and hcp Zn."], "caution": "Some of these results are doubtful; see the notes after them.", "structure": {"origin_choice": 2, "cell": {"a": 4.339, "b": 7.035, "c": 6.381}, "sites": [["Ba", "2a", 0.25, 0.25, 0.1009], ["Zn", "2b", 0.25, 0.75, 0.3596], ["Zn", "4e", 0.25, 0.0545, 0.5966]], "relaxed_in": "r²SCAN", "before_relaxation": {"source": "a calculated one from the Open Quantum Materials Database", "space_group": "Pmmn", "origin_choice": 2, "cell": {"a": 4.434, "b": 6.869, "c": 6.389}, "sites": [["Ba", "2a", 0.25, 0.25, 0.1054], ["Zn", "2b", 0.25, 0.75, 0.3363], ["Zn", "4e", 0.25, 0.0466, 0.6056]]}}, "values": {"formation_energy_eV_per_atom": -0.224, "energy_above_hull_meV_per_atom": 20, "cohesive_energy_eV_per_atom": 1.84, "band_gap_eV": 0.0, "states_at_fermi_level_per_eV_per_atom": 0.58, "unenhanced_sommerfeld_coefficient_mJ_per_K2_per_mol_of_atoms": 1.37, "density_g_per_cm3": 5.69, "volume_Å3_per_atom": 24.35, "magnetic_order": "none", "dimensions_of_bonding": 3, "is_polar": false, "nearest_neighbours_Å": {"Zn–Zn": 2.58, "Ba–Zn": 3.45}, "neighbours": {"Ba": "14 Zn at 3.45 to 4.07 Å and 6 Ba (4 at 4.33 and 2 at 4.34 Å)", "Zn1": "6 Zn (4 at 2.58 and 2 at 2.62 Å) and 4 Ba (2 at 3.65 and 2 at 3.89 Å)", "Zn2": "6 Zn at 2.58 to 2.75 Å and 4 Ba (1 at 3.45, 1 at 3.50 and 2 at 3.61 Å)"}, "lowest_mixture_of_other_formulas": [{"formula": "BaZn5", "space_group": "Cmcm", "share_of_atoms": 0.643, "formation_energy_eV_per_atom": -0.26, "structure_is_from": "the Materials Project"}, {"formula": "Ba2Zn3", "space_group": "Immm", "share_of_atoms": 0.357, "formation_energy_eV_per_atom": -0.215, "structure_is_from": "Alexandria"}], "energy_above_that_mixture_meV_per_atom": 20}, "notes_on_the_results": {"notes": ["DFT reaches this structure both by itself and after a learned potential has taken the relaxation's first steps. No distortion of lower symmetry was looked for, except any that an order of spins or orbitals brings, so the crystal may be unstable against one.", "Learned potentials relaxed some other structures of this formula and put them higher, and DFT didn't calculate them, so one may still be lower. The nearest is in space group P6_3/mmc, and is estimated to lie about 50 meV per atom higher.", "The relaxed crystal is itself among the listed phases, one from OQMD.", "No lower state came from starting with parallel or opposed spins."]}, "run_times": {"relaxation_and_ground_state": ["The learned potential PET-MAD, first guess at the structure, which DFT may not use (8 atoms): 16 s on 4 vCPUs (AMD EPYC).", "r²SCAN single point, 11 runs (8 atoms): from 8 s (210 k-points, light settings) to 38 s (168 k-points, spin-polarised, light settings) on 4 vCPUs (AMD EPYC), summing to 3.3 min.", "r²SCAN single point, 4 runs (16 atoms, spin-polarised, light settings): from 9 s (105 k-points) to 15 s (96 k-points) on 16 vCPUs (AMD EPYC), summing to 47 s.", "r²SCAN relaxation, 2 runs (8 atoms): 7 s (192 k-points, 6 steps) and 10 s (480 k-points, 5 steps) on 16 vCPUs (AMD EPYC).", "r²SCAN relaxation (8 atoms, 72 k-points, 5 steps): 15 s on 4 vCPUs (AMD EPYC).", "r²SCAN single point with band energies (8 atoms, 240 k-points, bands at 222 k-points): 10 s on 16 vCPUs (AMD EPYC).", "Together these used 35 vCPU-minutes."]}}